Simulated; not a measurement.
{"series": "Responses to fields and strains: Al0.67Sc0.33N with n Y on cation sites, in a cell of 48 formula units, stress-free", "what_changes": "the number n", "about": "These values are gathered from the members' own records, and the series may have further members that aren't given here. A pair of members is compared in the methods that have both. The methods disagree on it if two put it in opposite orders, each by more than any stated margin, and it's otherwise too close to tell if one is within that margin. Signs are counted likewise. A percentage is null where the mean size is within the margin. Agreement between methods doesn't show that they're right.", "quantities": [{"quantity": "the wurtzite phase's static permittivity along c", "methods_and_checks": ["DFT, for one domain at 0 K, from structures that the learned potential PET-MAD proposed. Each functional has its own relaxations. Against measurements, the static permittivity of stress-free cells in r²SCAN+rVV10 had errors of −35 to +15% (9 values) in AlN and its alloys."], "members": [{"member": "n = 0 (Al32Sc16N48)", "r²SCAN+rVV10": 12.93, "r²SCAN": 12.89, "PBEsol": 13.91, "LDA": 13.76, "HSE06": 12.78}, {"member": "n = 1 (Al31Sc16YN48)", "r²SCAN+rVV10": 13.12, "r²SCAN": 13.09, "PBEsol": 14.14, "LDA": 13.99, "HSE06": 12.96}, {"member": "n = 2 (Al30Sc16Y2N48)", "r²SCAN+rVV10": 13.58, "r²SCAN": 13.54, "PBEsol": 14.67, "LDA": 14.53, "HSE06": 13.42}, {"member": "n = 4 (Al28Sc16Y4N48)", "r²SCAN+rVV10": 13.94, "r²SCAN": 13.94, "PBEsol": 15.07, "LDA": 14.86, "HSE06": 13.78}, {"member": "n = 6 (Al26Sc16Y6N48)", "r²SCAN+rVV10": 15.14, "r²SCAN": 15.06, "PBEsol": 16.39, "LDA": 16.23, "HSE06": 14.96}, {"member": "n = 8 (Al24Sc16Y8N48)", "r²SCAN+rVV10": 15.77, "r²SCAN": 15.66, "PBEsol": 17.21, "LDA": 17.14, "HSE06": 15.62}], "agreement": {"margin": 0.05, "all methods": {"on_each_member's_sign": {"agree": 6, "disagree": 0}, "on_each_pair's_order": {"agree": 15, "disagree": 0}}, "r²SCAN against r²SCAN+rVV10": {"on_each_member's_sign": {"agree": 6, "disagree": 0}, "on_each_pair's_order": {"agree": 15, "disagree": 0}, "mean_difference": -0.05, "mean_absolute_difference_as_percent_of_the_mean_size": 0.4, "mean_absolute_difference_in_changes_between_members_as_percent_of_their_mean_size": 3.4}, "PBEsol against r²SCAN+rVV10": {"on_each_member's_sign": {"agree": 6, "disagree": 0}, "on_each_pair's_order": {"agree": 15, "disagree": 0}, "mean_difference": 1.15, "mean_absolute_difference_as_percent_of_the_mean_size": 8.2, "mean_absolute_difference_in_changes_between_members_as_percent_of_their_mean_size": 14.7}, "LDA against r²SCAN+rVV10": {"on_each_member's_sign": {"agree": 6, "disagree": 0}, "on_each_pair's_order": {"agree": 15, "disagree": 0}, "mean_difference": 1.01, "mean_absolute_difference_as_percent_of_the_mean_size": 7.1, "mean_absolute_difference_in_changes_between_members_as_percent_of_their_mean_size": 16.4}, "HSE06 against r²SCAN+rVV10": {"on_each_member's_sign": {"agree": 6, "disagree": 0}, "on_each_pair's_order": {"agree": 15, "disagree": 0}, "mean_difference": -0.16, "mean_absolute_difference_as_percent_of_the_mean_size": 1.1, "mean_absolute_difference_in_changes_between_members_as_percent_of_their_mean_size": 0.9}}}, {"quantity": "the wurtzite phase's e33, in C/m²", "methods_and_checks": ["DFT, for one domain at 0 K, from structures that the learned potential PET-MAD proposed. Each functional has its own relaxations. Against measurements, the constants e of stress-free cells in r²SCAN+rVV10 had errors of −13 to +24% (14 values) in AlN and its alloys."], "members": [{"member": "n = 0 (Al32Sc16N48)", "r²SCAN+rVV10": 2.52, "r²SCAN": 2.41, "PBEsol": 2.69, "LDA": 2.85, "HSE06": 2.53}, {"member": "n = 1 (Al31Sc16YN48)", "r²SCAN+rVV10": 2.56, "r²SCAN": 2.45, "PBEsol": 2.73, "LDA": 2.89, "HSE06": 2.56}, {"member": "n = 2 (Al30Sc16Y2N48)", "r²SCAN+rVV10": 2.62, "r²SCAN": 2.51, "PBEsol": 2.82, "LDA": 2.98, "HSE06": 2.63}, {"member": "n = 4 (Al28Sc16Y4N48)", "r²SCAN+rVV10": 2.6, "r²SCAN": 2.5, "PBEsol": 2.79, "LDA": 2.93, "HSE06": 2.62}, {"member": "n = 6 (Al26Sc16Y6N48)", "r²SCAN+rVV10": 2.82, "r²SCAN": 2.7, "PBEsol": 3.03, "LDA": 3.19, "HSE06": 2.83}, {"member": "n = 8 (Al24Sc16Y8N48)", "r²SCAN+rVV10": 2.94, "r²SCAN": 2.81, "PBEsol": 3.2, "LDA": 3.37, "HSE06": 2.96}], "agreement": {"margin": 0.015, "all methods": {"on_each_member's_sign": {"agree": 6, "disagree": 0}, "on_each_pair's_order": {"agree": 14, "disagree": 0, "too_close_to_tell": 1}}, "r²SCAN against r²SCAN+rVV10": {"on_each_member's_sign": {"agree": 6, "disagree": 0}, "on_each_pair's_order": {"agree": 14, "disagree": 0, "too_close_to_tell": 1}, "mean_difference": -0.113, "mean_absolute_difference_as_percent_of_the_mean_size": 4.2, "mean_absolute_difference_in_changes_between_members_as_percent_of_their_mean_size": 6.2}, "PBEsol against r²SCAN+rVV10": {"on_each_member's_sign": {"agree": 6, "disagree": 0}, "on_each_pair's_order": {"agree": 15, "disagree": 0}, "mean_difference": 0.2, "mean_absolute_difference_as_percent_of_the_mean_size": 7.5, "mean_absolute_difference_in_changes_between_members_as_percent_of_their_mean_size": 20.0}, "LDA against r²SCAN+rVV10": {"on_each_member's_sign": {"agree": 6, "disagree": 0}, "on_each_pair's_order": {"agree": 15, "disagree": 0}, "mean_difference": 0.358, "mean_absolute_difference_as_percent_of_the_mean_size": 13.4, "mean_absolute_difference_in_changes_between_members_as_percent_of_their_mean_size": 22.4}, "HSE06 against r²SCAN+rVV10": {"on_each_member's_sign": {"agree": 6, "disagree": 0}, "on_each_pair's_order": {"agree": 14, "disagree": 0, "too_close_to_tell": 1}, "mean_difference": 0.0117, "mean_absolute_difference_as_percent_of_the_mean_size": 0.4, "mean_absolute_difference_in_changes_between_members_as_percent_of_their_mean_size": 4.5}}}, {"quantity": "the wurtzite phase's d33 with its plane clamped, in pm/V", "methods_and_checks": ["DFT, for one domain at 0 K, from structures that the learned potential PET-MAD proposed. Each functional has its own relaxations. Against measurements, the constants d of stress-free cells in r²SCAN+rVV10 had errors of −22 to +28% (9 values) in AlN and its alloys."], "members": [{"member": "n = 0 (Al32Sc16N48)", "r²SCAN+rVV10": 12.06, "r²SCAN": 11.32, "PBEsol": 14.52, "LDA": 15.29, "HSE06": 12.17}, {"member": "n = 1 (Al31Sc16YN48)", "r²SCAN+rVV10": 12.55, "r²SCAN": 11.82, "PBEsol": 15.15, "LDA": 15.85, "HSE06": 12.65}, {"member": "n = 2 (Al30Sc16Y2N48)", "r²SCAN+rVV10": 13.38, "r²SCAN": 12.57, "PBEsol": 16.35, "LDA": 17.09, "HSE06": 13.54}, {"member": "n = 4 (Al28Sc16Y4N48)", "r²SCAN+rVV10": 13.34, "r²SCAN": 12.72, "PBEsol": 16.28, "LDA": 16.65, "HSE06": 13.58}, {"member": "n = 6 (Al26Sc16Y6N48)", "r²SCAN+rVV10": 15.47, "r²SCAN": 14.67, "PBEsol": 18.82, "LDA": 19.22, "HSE06": 15.74}, {"member": "n = 8 (Al24Sc16Y8N48)", "r²SCAN+rVV10": 17.5, "r²SCAN": 16.52, "PBEsol": 21.82, "LDA": 22.32, "HSE06": 17.94}], "agreement": {"margin": 0.05, "all methods": {"on_each_member's_sign": {"agree": 6, "disagree": 0}, "on_each_pair's_order": {"agree": 14, "disagree": 1}}, "r²SCAN against r²SCAN+rVV10": {"on_each_member's_sign": {"agree": 6, "disagree": 0}, "on_each_pair's_order": {"agree": 14, "disagree": 0, "too_close_to_tell": 1}, "mean_difference": -0.78, "mean_absolute_difference_as_percent_of_the_mean_size": 5.6, "mean_absolute_difference_in_changes_between_members_as_percent_of_their_mean_size": 5.8}, "PBEsol against r²SCAN+rVV10": {"on_each_member's_sign": {"agree": 6, "disagree": 0}, "on_each_pair's_order": {"agree": 14, "disagree": 0, "too_close_to_tell": 1}, "mean_difference": 3.11, "mean_absolute_difference_as_percent_of_the_mean_size": 22.1, "mean_absolute_difference_in_changes_between_members_as_percent_of_their_mean_size": 32.2}, "LDA against r²SCAN+rVV10": {"on_each_member's_sign": {"agree": 6, "disagree": 0}, "on_each_pair's_order": {"agree": 14, "disagree": 0, "too_close_to_tell": 1}, "mean_difference": 3.69, "mean_absolute_difference_as_percent_of_the_mean_size": 26.2, "mean_absolute_difference_in_changes_between_members_as_percent_of_their_mean_size": 26.9}, "HSE06 against r²SCAN+rVV10": {"on_each_member's_sign": {"agree": 6, "disagree": 0}, "on_each_pair's_order": {"agree": 14, "disagree": 0, "too_close_to_tell": 1}, "mean_difference": 0.22, "mean_absolute_difference_as_percent_of_the_mean_size": 1.6, "mean_absolute_difference_in_changes_between_members_as_percent_of_their_mean_size": 6.3}}}, {"quantity": "the wurtzite phase's thickness coupling kt², in %", "methods_and_checks": ["DFT, for one domain at 0 K, from structures that the learned potential PET-MAD proposed. Each functional has its own relaxations. Against measurements, the coupling of stress-free cells in r²SCAN+rVV10 had errors of −4 to +94% (7 values) in AlN and its alloys."], "members": [{"member": "n = 0 (Al32Sc16N48)", "r²SCAN+rVV10": 21.0, "r²SCAN": 19.3, "PBEsol": 24.0, "LDA": 26.4, "HSE06": 21.4}, {"member": "n = 1 (Al31Sc16YN48)", "r²SCAN+rVV10": 21.6, "r²SCAN": 20.0, "PBEsol": 24.8, "LDA": 27.0, "HSE06": 22.0}, {"member": "n = 2 (Al30Sc16Y2N48)", "r²SCAN+rVV10": 22.6, "r²SCAN": 20.8, "PBEsol": 26.2, "LDA": 28.4, "HSE06": 23.1}, {"member": "n = 4 (Al28Sc16Y4N48)", "r²SCAN+rVV10": 21.9, "r²SCAN": 20.5, "PBEsol": 25.4, "LDA": 27.1, "HSE06": 22.6}, {"member": "n = 6 (Al26Sc16Y6N48)", "r²SCAN+rVV10": 24.6, "r²SCAN": 22.9, "PBEsol": 28.2, "LDA": 29.9, "HSE06": 25.2}, {"member": "n = 8 (Al24Sc16Y8N48)", "r²SCAN+rVV10": 26.9, "r²SCAN": 25.1, "PBEsol": 31.4, "LDA": 33.1, "HSE06": 27.7}], "agreement": {"margin": 0.15, "all methods": {"on_each_member's_sign": {"agree": 6, "disagree": 0}, "on_each_pair's_order": {"agree": 14, "disagree": 0, "too_close_to_tell": 1}}, "r²SCAN against r²SCAN+rVV10": {"on_each_member's_sign": {"agree": 6, "disagree": 0}, "on_each_pair's_order": {"agree": 15, "disagree": 0}, "mean_difference": -1.67, "mean_absolute_difference_as_percent_of_the_mean_size": 7.2, "mean_absolute_difference_in_changes_between_members_as_percent_of_their_mean_size": 6.6}, "PBEsol against r²SCAN+rVV10": {"on_each_member's_sign": {"agree": 6, "disagree": 0}, "on_each_pair's_order": {"agree": 15, "disagree": 0}, "mean_difference": 3.57, "mean_absolute_difference_as_percent_of_the_mean_size": 15.4, "mean_absolute_difference_in_changes_between_members_as_percent_of_their_mean_size": 22.4}, "LDA against r²SCAN+rVV10": {"on_each_member's_sign": {"agree": 6, "disagree": 0}, "on_each_pair's_order": {"agree": 14, "disagree": 0, "too_close_to_tell": 1}, "mean_difference": 5.55, "mean_absolute_difference_as_percent_of_the_mean_size": 24.0, "mean_absolute_difference_in_changes_between_members_as_percent_of_their_mean_size": 16.6}, "HSE06 against r²SCAN+rVV10": {"on_each_member's_sign": {"agree": 6, "disagree": 0}, "on_each_pair's_order": {"agree": 15, "disagree": 0}, "mean_difference": 0.567, "mean_absolute_difference_as_percent_of_the_mean_size": 2.5, "mean_absolute_difference_in_changes_between_members_as_percent_of_their_mean_size": 7.7}}}, {"quantity": "the wurtzite phase's C33, in GPa", "methods_and_checks": ["DFT, for one domain at 0 K, from structures that the learned potential PET-MAD proposed. Each functional has its own relaxations. Against measurements, the stiffness of stress-free cells in r²SCAN+rVV10 had errors of −16 to +14% (19 values) in AlN and its alloys."], "members": [{"member": "n = 0 (Al32Sc16N48)", "r²SCAN+rVV10": 209.0, "r²SCAN": 213.0, "PBEsol": 185.0, "LDA": 187.0, "HSE06": 208.0}, {"member": "n = 1 (Al31Sc16YN48)", "r²SCAN+rVV10": 204.0, "r²SCAN": 207.0, "PBEsol": 180.0, "LDA": 183.0, "HSE06": 203.0}, {"member": "n = 2 (Al30Sc16Y2N48)", "r²SCAN+rVV10": 196.0, "r²SCAN": 200.0, "PBEsol": 172.0, "LDA": 175.0, "HSE06": 194.0}, {"member": "n = 4 (Al28Sc16Y4N48)", "r²SCAN+rVV10": 195.0, "r²SCAN": 197.0, "PBEsol": 172.0, "LDA": 176.0, "HSE06": 193.0}, {"member": "n = 6 (Al26Sc16Y6N48)", "r²SCAN+rVV10": 182.0, "r²SCAN": 184.0, "PBEsol": 161.0, "LDA": 166.0, "HSE06": 180.0}, {"member": "n = 8 (Al24Sc16Y8N48)", "r²SCAN+rVV10": 168.0, "r²SCAN": 170.0, "PBEsol": 147.0, "LDA": 151.0, "HSE06": 165.0}], "agreement": {"margin": 1.5, "all methods": {"on_each_member's_sign": {"agree": 6, "disagree": 0}, "on_each_pair's_order": {"agree": 14, "disagree": 0, "too_close_to_tell": 1}}, "r²SCAN against r²SCAN+rVV10": {"on_each_member's_sign": {"agree": 6, "disagree": 0}, "on_each_pair's_order": {"agree": 14, "disagree": 0, "too_close_to_tell": 1}, "mean_difference": 2.83, "mean_absolute_difference_as_percent_of_the_mean_size": 1.5, "mean_absolute_difference_in_changes_between_members_as_percent_of_their_mean_size": 6.2}, "PBEsol against r²SCAN+rVV10": {"on_each_member's_sign": {"agree": 6, "disagree": 0}, "on_each_pair's_order": {"agree": 14, "disagree": 0, "too_close_to_tell": 1}, "mean_difference": -22.8, "mean_absolute_difference_as_percent_of_the_mean_size": 11.9, "mean_absolute_difference_in_changes_between_members_as_percent_of_their_mean_size": 9.2}, "LDA against r²SCAN+rVV10": {"on_each_member's_sign": {"agree": 6, "disagree": 0}, "on_each_pair's_order": {"agree": 14, "disagree": 0, "too_close_to_tell": 1}, "mean_difference": -19.3, "mean_absolute_difference_as_percent_of_the_mean_size": 10.1, "mean_absolute_difference_in_changes_between_members_as_percent_of_their_mean_size": 16.2}, "HSE06 against r²SCAN+rVV10": {"on_each_member's_sign": {"agree": 6, "disagree": 0}, "on_each_pair's_order": {"agree": 14, "disagree": 0, "too_close_to_tell": 1}, "mean_difference": -1.83, "mean_absolute_difference_as_percent_of_the_mean_size": 1.0, "mean_absolute_difference_in_changes_between_members_as_percent_of_their_mean_size": 4.8}}}]}